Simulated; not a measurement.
{"formula": "SrZn2Sb2", "space_group": "P-3m1", "property": "point defect", "of": {"defect": "Zn on Sr's site"}, "method": {"name": "HSE06 supercell at one k-point, with the atoms held where r²SCAN+rVV10 left them after a search in PBEsol, and corrected for its size", "program": "VASP 6.6.1, with our DFT code for the band gap and the permittivities, and pydefect 0.10.1 for the correction", "known_error": "This sort of defect wasn't checked systematically, but donors' levels deeper than 0.1 eV were 0.3 eV from measured ones on average, and anion vacancies' 0.5 eV; those tests had no host whose gap r²SCAN closes."}, "notes": ["An electron that might trap itself beside it wasn't sought. Only the nearest neighbours are listed, so longer bonds may be left out."], "caution": "Some of these results are doubtful; see the notes after them.", "values": {"host_band_gap_eV": 0.38, "stable_charges": [0], "transition_levels": []}, "structure": {"cell": {"a": 4.486, "c": 7.684}, "sites": [["Sr", "1a", 0, 0, 0], ["Zn", "2d", "1/3", "2/3", 0.3669], ["Sb", "2d", "1/3", "2/3", 0.729]], "relaxed_in": "r²SCAN+rVV10", "starting_structure": "a measured one from the Crystallography Open Database"}, "ground_state": {"method": "r²SCAN+rVV10", "program": "our DFT code", "energy_above_hull_meV_per_atom": 0, "magnetic_order": "none"}, "notes_on_the_results": {"notes": ["Charges from +2 to −2 were calculated, in a supercell of 50 atoms whose images lie 10.9 Å apart. There, at one mean-value k-point, away from Γ, VASP relaxed 17 defect structures with PBEsol, and then, with r²SCAN+rVV10, the best at each charge that the defect held. A relaxation stops, often at its first step in the second functional, once it is predicted to gain under 4 meV more in the first or 8 meV in the second, and that gain is counted. One that runs out of steps may have up to 50 meV left. The size correction (after Kumagai and Oba) uses a static permittivity of 18 to 21 by axis, from our DFT code's perturbation theory with r²SCAN. That functional gives this crystal next to no gap, so the permittivity is a rough one, from a coarse k-mesh that avoids the points of high symmetry.", "VASP then ran HSE06 on two of the defect's structures and on the perfect cell, with the atoms held. Those are the states that were stable in r²SCAN or might become so, and the hybrid hasn't tested any other charge. The valence-band top is the perfect cell's highest level, moved by r²SCAN's step from its k-point to the true top, and the gap of 0.4 eV is HSE06's by our DFT code. Spin–orbit coupling is left out, and may narrow that gap by up to a few tenths of an eV.", "The defect is neutral at every Fermi level, with no level found in the gap. No positive state was found to be stable in the gap. No negative state was found to be stable in the gap (though the crossing (0/−2) lies only 0.23 eV inside the conduction band).", "Counting from the valence-band top, the study from r²SCAN+rVV10's energies, in the same gap, has no level in the gap.", "At a charge of 0, it has 3 Sb at 2.67 Å and 3 Zn at 2.81 to 4.02 Å, where Sr had 6 Sb at 3.32 Å and 6 Zn at 3.83 Å (of which 3 Zn are now 4.29 to 5.15 Å away and 3 Sb are now 4.20 to 4.54 Å away), and lies 1.5 Å off the site.", "In r²SCAN+rVV10 the crystal's bands meet or nearly do, so its step to the valence-band top is rough.", "The remaining notes are on the crystal's structure and ground state.", "Learned potentials relaxed some other structures of this formula and put them higher, and DFT didn't calculate them, so one may still be lower.", "The ground state's bands, in r²SCAN+rVV10, touch or overlap only slightly, and that functional can close a real gap."]}, "run_times": {"this_property": ["Our DFT code, r²SCAN single point, 2 runs (5 atoms): 6 s (75 k-points) and 9 s (847 k-points) on 4 vCPUs (AMD EPYC).", "Our DFT code, r²SCAN single point with band energies, 2 runs (5 atoms, 375 k-points): 7 s (bands at 9 k-points) and 15 s (bands at 203 k-points) on 4 vCPUs (AMD EPYC).", "Our DFT code, r²SCAN single point with band energies (5 atoms, 375 k-points, bands at 679 k-points): 8 s on 16 vCPUs (AMD EPYC).", "Our DFT code, HSE06 single point with band energies, 4 runs (5 atoms, 144 k-points): from 32 s (bands at 1 k-point) to 52 s (bands at 4 k-points) on 16 vCPUs (AMD EPYC), summing to 3.0 min.", "Our DFT code, r²SCAN single point with band energies (5 atoms, 196 k-points, bands at 4 k-points): 6 s on 4 vCPUs (AMD EPYC).", "Our DFT code, r²SCAN DFPT permittivity and Born charges with their ground state (5 atoms, 75 k-points): 2.4 min on 4 vCPUs (AMD EPYC).", "Our DFT code, r²SCAN DFPT Γ-point phonons with their ground state (5 atoms, 75 k-points): 4.7 min on 4 vCPUs (AMD EPYC).", "pydefect, finite-size charge corrections, 16 runs: 2 to 3 s each on 4 vCPUs (AMD EPYC), summing to 44 s.", "Its runs, timed or not, include those on the perfect crystal, and the semilocal search for the defect's structures."]}}